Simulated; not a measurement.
{"formula": "Ca2Pd3P3", "space_group": "Immm", "property": "optical response and colour of a metal", "method": {"name": "r²SCAN", "program": "dft", "known_error": "In our tests on 21 metals, its reflectance near 633 nm missed the measured one by 4 percentage points in the median, but by 19 to 28 in copper, TiN and AuAl₂, and in an earlier test by 38 in VN."}, "notes": ["The spectrum is that of independent particles, without local fields or spin–orbit coupling. The free electrons' damping isn't calculated, but taken as 0.1 eV. The transitions between bands are smeared by 0.1 eV, and their lifetimes, which would smooth peaks and dips, are left out.", "A reflectance is a flat surface's at normal incidence, and the colour is that of its mirror reflection in daylight. They and ε are means over polarisations. The film is free-standing and has that mean ε, and the sunlight is AM1.5G. The sphere is far smaller than the wavelength, and a value for a range is a mean over photon energy.", "The lowest plasmon is taken as the first energy at which ε₁ rises through zero with an ε₂ under 2, or under 5 if that zero is sharp. The strongest peak of energy loss can lie far higher. Over 8 eV ε₁ often grazes zero, so the plasmon can be many eV wide, and another zero could have counted. Its energy hasn't been tested against measurement."], "structure": {"cell": {"a": 4.071, "b": 4.113, "c": 34.006}, "sites": [["Ca", "4i", 0, 0, 0.1775], ["Ca", "4j", 0.5, 0, 0.4279], ["Pd", "2a", 0, 0, 0], ["Pd", "2c", 0.5, 0.5, 0], ["Pd", "4j", 0.5, 0, 0.1108], ["Pd", "4j", 0.5, 0, 0.2488], ["P", "4i", 0, 0, 0.2901], ["P", "4i", 0, 0, 0.3548], ["P", "4j", 0.5, 0, 0.0416]], "relaxed_in": "r²SCAN", "starting_structure": "a calculated one, made by putting other elements into a structure from the Materials Project or the Crystallography Open Database and relaxing it with the learned potential PET-OMat"}, "values": {"unscreened_plasma_energy_of_free_electrons_eV": 3.12, "least_unscreened_plasma_energy_over_polarisations_eV": 1.98, "polarisation_of_plasmon_and_onset": "along b", "lowest_plasmon_eV": 15.91, "interband_onset_eV": null, "reflectance_percent": {"450 nm": 39, "550 nm": 37, "633 nm": 43, "650 nm": 43}, "permittivity_at_633_nm": {"ε1": 0.49, "ε2": 12}, "interband_ε2": {"0.5 eV": 37, "0.75 eV": 26, "1 eV": 24, "1.25 eV": 16, "1.5 eV": 14, "2 eV": 11, "3 eV": 8.6, "5 eV": 6.3}, "colour_CIELAB": {"L*": 68, "a*": 5, "b*": -1, "C*": 5}, "sunlight_absorbed_by_an_opaque_piece_percent": 53, "daylight_through_a_10_nm_film_percent": 42, "width_of_hyperbolic_range_eV": 0.0, "absorption_of_a_small_sphere_in_water_um2_per_um3": {"400 to 700 nm": 18, "700 to 1350 nm": 9.5}, "mean_interband_ε2_from_800_to_2500_nm": 22}, "ground_state": {"method": "r²SCAN", "program": "dft", "energy_above_hull_meV_per_atom": 0, "magnetic_order": "none"}, "notes_on_the_results": {"notes": ["The free electrons' plasma energy is 3.12 eV (3.5 along a, 3.6 along b and 2.0 along c). The plasmon is given for light polarised along b, where the crystal conducts best. That polarisation's ε₁ first rises through zero at 0.96 eV, but with an ε₂ of 17 that is too damped to count as a plasmon. The lowest zero that is sharp, or has little loss, is the plasmon at 15.91 eV.", "For light polarised along b, the ε₂ of the transitions between bands is already over 1 at 0.3 eV, the lowest energy that is looked at, so no onset is given. A clear window, in which it stays under 1 just above the plasmon, is looked for only where the plasmon lies under 5 eV.", "At 633 nm, by axis, ε is 4.5 + 6.5i along a, 0.70 + 12i along b and −3.7 + 17i along c. Depending on the polarisation, it reflects 28% along a, 44% along b and 56% along c, a contrast of 27 points by the unrounded values.", "The absorption of a small sphere of it in water has no strong, clear peak between 0.5 and 5 eV, but rises to 50 μm² per μm³ by 5 eV. The sphere's plasmon needs ε₁ near −3.5 and a small ε₂.", "From 1.30 eV to 2.26 eV, ε₁ is negative for one polarisation and positive for another, and that is the widest of several such stretches. But to count as hyperbolic it has to be larger in size than ε₂ in both, and no such range is 0.05 eV wide. Within that stretch it comes nearest at 2.04 eV, where ε is 4.7 + 6.2i along a, 0.76 + 10i along b and −3.6 + 15i along c."]}, "run_times": {"this_property": ["r²SCAN single point with independent-particle optics (16 atoms, 256 k-points, 128-point k-mesh for the optics, 226 bands, k·p interpolation between the k-points): 86 s on 16 vCPUs (AMD EPYC)."]}}